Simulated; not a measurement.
{"formula": "Gd3UO7", "space_group": "P-1", "property": "relaxed structure and formation energy", "method": {"name": "r²SCAN+U (U = 1 eV on uranium)", "program": "dft", "known_error": "On oxides and halides of Ce and uranium in our tests, it missed measured formation enthalpies by 0.04 eV per atom on average."}, "notes": ["A learned potential took the relaxation's first steps, and DFT finished it. No distortion of lower symmetry was looked for, except any that an order of spins or orbitals brings, so the crystal may be unstable against one.", "The values with spin–orbit coupling rest on a further run, with no atom moved and the spins started along c. All the others leave it out.", "The hull is built from a list of measured and predicted phases of these elements, in the same method. Most of those were relaxed by a learned potential and then loosely by DFT, which in a few left the potential's cell as it was.", "The energies of the metals with a U, and of O₂, F₂ and Cl₂, each have a shift that is fitted to measured formation enthalpies.", "A label such as Gd1 counts that element's sites, in the structure's order.", "Our list of phases has no other structure of this formula, so none was compared.", "The moments on uranium are the spins alone, without the orbital moment, which opposes the spin and is usually as large or larger. The real moments on uranium, and their order, may be quite different, or they may vanish.", "Uranium has no stable isotope, so this crystal is radioactive.", "The formation energy isn't corrected for spin–orbit coupling.", "In our tests on UO₂, CeO₂ and CeF₃, the gap in r²SCAN+U was about 1 to 3 eV too narrow (against the measured gaps in Chen and Kaltsoyannis, J. Phys. Chem. C 126, 11426, 2022; Lukens et al., Chemical Science, 2023; and Itoh et al., Journal of Luminescence, 2009).", "With spin–orbit coupling a gap in r²SCAN+U is usually too narrow, so it needn't be nearer the real one than the gap without.", "r²SCAN+U can choose the wrong magnetic order, or give one to a crystal that really has none."], "caution": "Some of these results are doubtful; see the notes after them.", "structure": {"cell": {"a": 6.58, "b": 6.64, "c": 7.823, "alpha": 89.4, "beta": 72.93, "gamma": 81.15}, "sites": [["Gd", "2i", 0.0059, 0.5379, 0.2486], ["Gd", "2i", 0.4622, 0.2737, 0.382], ["Gd", "2i", 0.4805, 0.2634, 0.8908], ["U", "1a", 0, 0, 0], ["U", "1b", 0, 0, 0.5], ["O", "2i", 0.0735, 0.2923, 0.0164], ["O", "2i", 0.084, 0.3011, 0.4501], ["O", "2i", 0.1088, 0.8654, 0.2205], ["O", "2i", 0.3196, 0.9281, 0.4761], ["O", "2i", 0.3528, 0.9368, 0.8769], ["O", "2i", 0.3555, 0.4412, 0.6681], ["O", "2i", 0.3652, 0.4511, 0.153]], "relaxed_in": "r²SCAN+U (U = 1 eV on uranium)", "before_relaxation": {"source": "a guess, made by putting other elements into another crystal's structure, and relaxing or resizing it with learned potentials", "space_group": "P-1", "cell": {"a": 6.579, "b": 6.629, "c": 7.823, "alpha": 89.39, "beta": 72.95, "gamma": 81.26}, "sites": [["Gd", "2i", 0.006, 0.5387, 0.2488], ["Gd", "2i", 0.4624, 0.2741, 0.3819], ["Gd", "2i", 0.4778, 0.2638, 0.8919], ["U", "1a", 0, 0, 0], ["U", "1b", 0, 0, 0.5], ["O", "2i", 0.0753, 0.2927, 0.0159], ["O", "2i", 0.0836, 0.3009, 0.4502], ["O", "2i", 0.1062, 0.8681, 0.221], ["O", "2i", 0.3195, 0.9258, 0.4765], ["O", "2i", 0.3519, 0.9352, 0.878], ["O", "2i", 0.3546, 0.4423, 0.6682], ["O", "2i", 0.3649, 0.4525, 0.1536]]}}, "values": {"formation_energy_eV_per_atom": -3.787, "energy_above_hull_meV_per_atom": 0, "band_gap_eV": 2.28, "gap_is_direct": false, "least_direct_gap_eV": 2.29, "density_g_per_cm3": 8.46, "volume_Å3_per_atom": 14.66, "magnetic_order": "ferrimagnetic", "kind_of_order_is_decided_in_this_method": false, "net_moment_μB_per_formula_unit": 8.0, "band_gap_with_spin_orbit_eV": 2.0, "dimensions_of_bonding": 3, "is_polar": false, "nearest_neighbours_Å": {"U–O": 2.04, "Gd–O": 2.24}, "neighbours": {"Gd1": "7 O at 2.24 to 2.50 Å", "Gd2": "7 O at 2.32 to 2.63 Å", "Gd3": "8 O (7 at 2.26 to 2.63 and 1 at 2.99 Å) [distorted GdO₈ cube]", "U1 and U2": "6 O at 2.04 to 2.24 Å [UO₆ octahedron, angles 78 to 102°]", "O1, O2 and O5": "1 U at 2.09 to 2.21 Å and 3 Gd at 2.32 to 2.63 Å", "O3": "2 U at 2.19 and 2.24 Å and 2 Gd at 2.36 and 2.59 Å", "O4": "1 U at 2.04 Å and 3 Gd (1 at 2.32, 1 at 2.63 and 1 at 2.99 Å)", "O6": "4 Gd (1 at 2.26, 1 at 2.36 and 2 at 2.37 Å)", "O7": "4 Gd at 2.24 to 2.32 Å"}, "shortest_distances_of_other_pairs_Å": {"Gd–Gd": 3.61, "Gd–U": 3.62, "U–U": 3.91}, "lowest_mixture_of_other_formulas": [{"formula": "GdUO4", "space_group": "R-3m", "share_of_atoms": 0.545, "formation_energy_eV_per_atom": -3.747, "structure_is_by_analogy": true}, {"formula": "Gd2O3", "space_group": "Ia-3", "share_of_atoms": 0.455, "formation_energy_eV_per_atom": -3.81, "structure_is_from": "the Materials Project"}], "energy_above_that_mixture_meV_per_atom": -11}, "notes_on_the_results": {"notes": ["Through its 7 O, Gd1 shares edges with 7 Gd and 2 U, and corners with 1 Gd and 2 U. Through its 7 O, Gd2 shares edges with 8 Gd and 1 U, and corners with 1 Gd and 2 U. Through its 8 O, Gd3 shares edges with 9 Gd and 3 U. Through its 6 O, each U shares edges with 6 Gd, and corners with 4 Gd and 2 U (U–O–U 124°).", "The formation energy is relative to ferromagnetic hcp Gd, uranium's fitted energy and O₂'s fitted energy.", "The relaxed crystal is itself among the listed phases, one built by analogy with a form of Gd₃SbO₇.", "The magnetic order is undecided, since the lowest states are too close to rank with confidence.", "Occupations of the f shells' natural orbitals, out of 1 for each spin, with U = 1 eV on uranium: U1, majority 0.99, 0.28, 0.22, 0.19, 0.09, 0.08, 0.06 and minority 0.22, 0.16, 0.14, 0.09, 0.08, 0.06, 0.01; U2, majority 0.99, 0.32, 0.22, 0.17, 0.10, 0.08, 0.05 and minority 0.25, 0.17, 0.13, 0.09, 0.08, 0.05, 0.00. These 5f orbitals are found without spin–orbit coupling, which would mix them, so the real states are combinations of them.", "The electrons with a U may settle in several states, and this is the lowest that a search found in this cell.", "The band gap is indirect, from Γ to the zone-boundary point k = (0.5, 0, 0). Both edges of the gap belong to the majority spin. The least direct gap within one spin lies at the zone-boundary point k = (0.5, 0, 0). Here k is in the reciprocal axes of the conventional cell."]}, "run_times": {"relaxation_and_ground_state": ["The learned potential PET-OMat, first guess at the structure, which DFT may not use (22 atoms): 14 s on 4 vCPUs (AMD EPYC).", "r²SCAN+U single point, 64 runs (spin-polarised): from 28 s (22 atoms, 36 k-points, light settings) to 9.6 min (22 atoms, 144 k-points) on 16 vCPUs (Intel Xeon), summing to 85 min.", "r²SCAN+U single point, 2 runs (22 atoms, 18 k-points, spin-polarised, light settings): 2.0 to 3.0 min each on 4 vCPUs (Intel Xeon).", "r²SCAN+U search for the lowest filling of the orbitals, 2 runs (22 atoms, 12 k-points, spin-polarised, light settings): 2.4 to 3.6 min each on 4 vCPUs (Intel Xeon).", "r²SCAN+U relaxation (22 atoms, 36 k-points, spin-polarised, 7 steps): 4.8 min on 16 vCPUs (Intel Xeon).", "r²SCAN+U single point with band energies, 3 runs (22 atoms, spin-polarised): from 77 s (18 k-points, bands at 16 k-points) to 12 min (144 k-points, bands at 144 k-points) on 16 vCPUs (Intel Xeon), summing to 20 min.", "r²SCAN+U+SOC single point with band energies, 2 runs (22 atoms, 18 k-points): 12 min (bands at 16 k-points) and 81 min (with a search for the band edges over many further k-points) on 16 vCPUs (Intel Xeon).", "Together these used 55 vCPU-hours."]}}